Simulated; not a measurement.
{"formula": "LiCd", "space_group": "Fd-3m", "property": "orbital make-up of the electronic states", "method": {"name": "r²SCAN, with Löwdin's projections of the states", "program": "our DFT code", "known_error": "In our tests on 61 crystals, our DFT code and VASP agreed within 0.05 eV on a centre and 1 point on a share nine times in ten, but another choice of orbitals often changes a share by 10 to 60% of itself, and typically moves a centre by 0.1 eV, or by 0.3 for an early metal's d and 0.7 for a metal's p."}, "notes": ["Our DFT code projects the states on free atoms' orbitals, made orthogonal by Löwdin's method, and our own script averages over energy, so counts and shares are approximate.", "A shell's centre is the mean energy of the middle 80% of its filled states, over all its element's atoms, and its marks are the means around their 10% and 90% points. Its count includes its share of the bonds, so a formally empty shell has one too.", "In our tests against measurement (in arXiv:1505.05245 and arXiv:2007.11150), r²SCAN put the d states of Zn and Cd 1.6 to 3.2 eV too high.", "Energies are from the Fermi level, and states are counted down to −17 eV. A shell may have gaps between its marks, so its centre is a mean and needn't be a level. Weight in a distant band can pull a mark far out, and the centre too.", "Densities of states are of both spins, and are converged to about 5%, except beside narrow peaks and in dips. Those at the Fermi level are averaged over about 0.1 eV, so beside a steep edge they take in its tail."], "caution": "Some of these results are doubtful; see the notes after them.", "structure": {"origin_choice": 2, "cell": {"a": 6.671}, "sites": [["Li", "8a", 0.125, 0.125, 0.125], ["Cd", "8b", 0.375, 0.375, 0.375]], "relaxed_in": "r²SCAN", "starting_structure": "a calculated one from the Materials Project"}, "values": {"filled_shells": {"Cd 4d": {"electrons_per_atom": 10.0, "centre_eV": -9.05, "lower_mark_eV": -9.5, "upper_mark_eV": -8.5}}, "states_at_the_fermi_level_per_eV_per_atom": 0.31, "mean_states_per_eV_per_atom_in_ranges_from_the_fermi_level": {"−1.5 to 0 eV": 0.35, "−0.3 to 0 eV": 0.33, "0 to 0.3 eV": 0.31, "0 to 1.5 eV": 0.25}, "shares_at_the_fermi_level_percent": {"Cd 4d": 1, "the rest": 99}, "states_at_the_fermi_level_per_eV_per_atom_of_its_element": {"Cd 4d": 0.004}}, "ground_state": {"method": "r²SCAN", "program": "our DFT code", "energy_above_hull_meV_per_atom": 0, "magnetic_order": "none"}, "notes_on_the_results": {"notes": ["Within 1.5 eV of the Fermi level the density of states, per eV and atom and averaged over about 0.1 eV, is highest (0.40) at −0.85 eV. It stays above half of that from −1.83 to +1.23 eV, which reaches beyond those 1.5 eV. Within 1.5 eV of the Fermi level it is lowest (0.17) at the upper end of that range.", "The rest of the states lies in shells that aren't named, such as most elements' outer s, or in no orbital, as between the atoms. At the Fermi level it is so large that the named shells are a poor description. Most metals' empty p shells aren't projected on, so their neighbours' counts and shares take in part of that weight.", "The remaining notes are on the crystal's structure and ground state.", "Learned potentials relaxed some other structures of this formula and put them higher, and DFT didn't calculate them, so one may still be lower."]}, "run_times": {"this_property": ["Our DFT code, r²SCAN single point with density of states (4 atoms, 9×9×9 k-mesh, 17×17×17 k-mesh for the density of states): 7 s on 4 vCPUs (AMD EPYC)."]}}